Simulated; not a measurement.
{"formula": "Bi2Se2S", "space_group": "R3m", "property": "Raman spectrum", "method": {"name": "harmonic modes at Γ, from force constants by displacements in r²SCAN+rVV10, and Born charges and Raman tensors by perturbation theory in r²SCAN, with Placzek's formula for a powder's areas at 532 nm and 300 K, off resonance", "program": "The DFT code, with our own scripts for the modes, their symmetries and their areas", "known_error": "In our tests on 40 insulators, half of 110 measured Raman lines were met within 1.4%, and nine in ten within 7%; the line of largest area was the one that is measured strongest in 8 of 10 crystals (whose spectra we took from memory), and no efficiency was set against a measured one."}, "notes": ["Strongest means of largest area. Widths aren't calculated, and a narrow line may stand taller.", "Only a few kinds of bond are examined in naming a mode's motion, so it may also stretch others.", "Polar modes are given at their transverse frequencies, with only the Raman area that is scattered within about 15 cm⁻¹ of those. Their longitudinal and oblique waves scatter at other frequencies, and are left out of the lines, the total and the shares.", "The vibrations are calculated without spin–orbit coupling, which can shift them with such heavy atoms.", "Stability away from Γ wasn't calculated.", "The remaining notes are on the crystal's structure and ground state.", "The ground state's two gaps alone don't show whether spin–orbit coupling has inverted the bands.", "Without spin–orbit coupling, the gap in r²SCAN+rVV10 of a compound of Pb, Bi or Po can be far wider than the real one, as it is in PbTe and Bi₂Te₃.", "With spin–orbit coupling a gap in r²SCAN+rVV10 is usually too narrow, unless the bands are inverted, so it needn't be nearer the real one than the gap without."], "caution": "Some of these results are doubtful; see the notes after them.", "values": {"lines_allowed_by_symmetry": 8, "strongest_line_cm-1": 242, "strongest_line_percent_of_area": 26, "strongest_line_efficiency_1e-9_per_cm_per_sr": 23000, "total_efficiency_1e-9_per_cm_per_sr": 89000, "lines": [{"frequency_cm-1": 41, "symmetry": "E", "area_percent_of_strongest": null, "kinetic_energy_and_motion": "Bi 89%"}, {"frequency_cm-1": 78, "symmetry": "A1", "area_percent_of_strongest": 90, "kinetic_energy_and_motion": "Bi 77%, Se 16%"}, {"frequency_cm-1": 80, "symmetry": "E", "area_percent_of_strongest": 6, "kinetic_energy_and_motion": "Se 66%, Bi 28%; stretches Bi–Se"}, {"frequency_cm-1": 138, "symmetry": "E", "area_percent_of_strongest": 59, "kinetic_energy_and_motion": "Se 90%; stretches Bi–Se"}, {"frequency_cm-1": 154, "symmetry": "A1", "area_percent_of_strongest": 12, "kinetic_energy_and_motion": "Se 87%; stretches Bi–Se"}, {"frequency_cm-1": 182, "symmetry": "A1", "area_percent_of_strongest": 49, "kinetic_energy_and_motion": "Se 69%, Bi 29%; stretches Bi–Se"}, {"frequency_cm-1": 194, "symmetry": "E", "area_percent_of_strongest": 68, "kinetic_energy_and_motion": "S 86%; stretches Bi–S"}, {"frequency_cm-1": 242, "symmetry": "A1", "area_percent_of_strongest": 100, "kinetic_energy_and_motion": "S 86%; stretches Bi–S"}], "optical_modes_by_where_symmetry_allows_them": {"Raman and infrared": "4A1 + 4E"}, "mean_electronic_permittivity": 14.22}, "structure": {"cell": {"a": 4.104, "c": 28.899}, "sites": [["Bi", "3a", 0, 0, 0], ["Bi", "3a", 0, 0, 0.1981], ["Se", "3a", 0, 0, 0.3876], ["Se", "3a", 0, 0, 0.5985], ["S", "3a", 0, 0, 0.8168]], "relaxed_in": "r²SCAN+rVV10", "starting_structure": "a calculated one from the Open Quantum Materials Database"}, "ground_state": {"method": "r²SCAN+rVV10", "program": "dft", "energy_above_hull_meV_per_atom": 23, "magnetic_order": "none"}, "notes_on_the_results": {"notes": ["Its lines under 50 cm⁻¹ aren't counted among the strongest, in the shares or in the efficiencies. They lie close to the laser's own line, and their areas go nearly as the inverse square of an unsure frequency. As calculated, and in percent of the strongest line above 50 cm⁻¹, the area is 44 at 41 cm⁻¹.", "The line at 78 cm⁻¹ is 90% as strong as the strongest, so a small error could make them change places.", "In the vibration at 242 cm⁻¹, with the largest move of an atom taken as 0.1 Å, the first-order changes of length include +0.06 Å for Bi–S (2.75 Å long).", "For the three strongest lines above 50 cm⁻¹, the sites with at least 15% of the kinetic energy are: S (86%) in the A1 line at 242 cm⁻¹; Bi2 (44%), Bi1 (33%) and Se1 (15%) in the A1 line at 78 cm⁻¹; S (86%) in the E line at 194 cm⁻¹. An element's sites are numbered in the structure's order.", "With a least direct gap of only 0.87 eV in r²SCAN+rVV10, the Raman strengths are rough, and in our test a gap of 1.2 eV gave ZnO the wrong strongest line. They grow fast as a gap narrows, so any error in the gap shows in them, and a laser of 2.33 eV that is near the real gap, or above it, gives other strengths, by resonance.", "The remaining notes are on the crystal's structure and ground state.", "The crystal lies 23 meV per atom above another structure of this formula, one built by analogy with a form of Bi₂Te₂S, in space group R-3m."]}, "run_times": {"this_property": ["r²SCAN+rVV10 finite-difference Γ-point phonons with their ground state (5 atoms, 200 k-points): 34 s on 16 vCPUs (AMD EPYC).", "r²SCAN DFPT permittivity and Born charges with their ground state (5 atoms, 200 k-points, 675-point k-mesh for the density and further k-points of its own for the field's response): 57 s on 16 vCPUs (AMD EPYC).", "r²SCAN DFPT Raman tensors and χ⁽²⁾ with their ground state (5 atoms, 6×6×6 k-mesh, 12×12×12 k-mesh for the density and further k-points of its own for the field's response): 4.9 min on 16 vCPUs (AMD EPYC).", "Together these used 1.7 vCPU-hours."]}}